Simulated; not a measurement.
{"formula": "Y2PdPt3In2", "space_group": "P3m1", "property": "electric field gradients and quadrupole couplings", "method": {"name": "r²SCAN", "program": "our DFT code", "known_error": "These runs use's own PAW data, which differ from the ground state's."}, "notes": ["The gradients are for atoms at rest. Vzz is the tensor's principal value of largest size. A coupling is the size of eQVzz/h, for the isotope's tabulated quadrupole moment Q (Stone, IAEA, INDC(NDS)-0833, 2021). A site's number counts its element's sites in the structure's order.", "Spin–orbit coupling is left out, which can move the gradients at and beside Pt and In. In our tests it moved some heavy elements' by next to nothing, and Bi's in Bi₂Se₃ by over half."], "values": {"sites": {"Y1": {"Vzz_1e21_V_per_m2": -3.23, "asymmetry": 0.0}, "Y2": {"Vzz_1e21_V_per_m2": -4.99, "asymmetry": 0.0}, "Pd": {"Vzz_1e21_V_per_m2": -5.81, "asymmetry": 0.0, "isotope": "105Pd", "quadrupole_coupling_size_MHz": 92.7, "highest_NQR_line_MHz": 27.8}, "Pt1": {"Vzz_1e21_V_per_m2": -10.6, "asymmetry": 0.0, "Vzz_axis": "along c (along its bonds to Pd and Y)"}, "Pt2": {"Vzz_1e21_V_per_m2": -12.0, "asymmetry": 0.0, "Vzz_axis": "along c (along its bonds to Pt and Y)"}, "Pt3": {"Vzz_1e21_V_per_m2": -10.7, "asymmetry": 0.0, "Vzz_axis": "along c (along its bonds to Pt and Y)"}, "In1": {"Vzz_1e21_V_per_m2": 15.1, "asymmetry": 0.0, "isotope": "115In", "quadrupole_coupling_size_MHz": 282, "highest_NQR_line_MHz": 47.0}, "In2": {"Vzz_1e21_V_per_m2": 17.4, "asymmetry": 0.0, "isotope": "115In", "quadrupole_coupling_size_MHz": 326, "highest_NQR_line_MHz": 54.3}}}, "structure": {"cell": {"a": 4.553, "c": 8.999}, "sites": [["Y", "1a", 0, 0, 0], ["Y", "1b", "1/3", "2/3", 0.4949], ["Pd", "1a", 0, 0, 0.6612], ["Pt", "1a", 0, 0, 0.341], ["Pt", "1b", "1/3", "2/3", 0.1568], ["Pt", "1b", "1/3", "2/3", 0.8348], ["In", "1c", "2/3", "1/3", 0.2491], ["In", "1c", "2/3", "1/3", 0.7502]], "relaxed_in": "r²SCAN", "starting_structure": "a calculated one from the Open Quantum Materials Database"}, "ground_state": {"method": "r²SCAN", "program": "our DFT code", "energy_above_hull_meV_per_atom": 0, "magnetic_order": "none"}, "notes_on_the_results": {"notes": ["By Löwdin's projections in our DFT code, Pt1's d orbitals hold 9.09 electrons, and dxy + dx²−y² − (dxz + dyz)/2 − dz² is −0.07, with z along the axis of Vzz; Pt2's d orbitals hold 9.09 electrons, and dxy + dx²−y² − (dxz + dyz)/2 − dz² is −0.06, with z along the axis of Vzz; Pt3's d orbitals hold 9.10 electrons, and dxy + dx²−y² − (dxz + dyz)/2 − dz² is −0.06, with z along the axis of Vzz. These counts move charge from anions to cations, so they compare only between sites with like neighbours, and to about 0.03 electron. A positive imbalance makes Vzz more positive, but uneven p orbitals, which aren't counted, often outweigh it.", "The gradient at Pd, Pt1, Pt2 and Pt3 is what is left of large parts that cancel. In our repeats of gradients over 0.3 × 10²¹ V/m² that passed our other checks, our DFT code's and VASP's sizes differed by over a quarter at 3 of 36 sites of Pd.", "At Y1, Y2, Pd, In1 and In2, a coarser mesh of k-points may change the gradient by up to a quarter, or by 0.04 × 10²¹ V/m² where it is small.", "We haven't compared a gradient at Pt1, Pt2 and Pt3 with measurement, so the known error doesn't cover it."]}, "run_times": {"this_property": ["Our DFT code, r²SCAN single point with electric field gradients (8 atoms, 2,916 k-points): 3.3 min on 4 vCPUs (Intel Xeon).", "Our DFT code, r²SCAN single point with electric field gradients on a coarser k-mesh as a check (8 atoms, 1,344 k-points): 49 s on 4 vCPUs (Intel Xeon).", "Our DFT code, r²SCAN single point (8 atoms, 726 k-points): 39 s on 4 vCPUs (AMD EPYC).", "Together these used 19 vCPU-minutes."]}}